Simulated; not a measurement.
{"formula": "V3W3Cr", "space_group": "P-1", "property": "orbital make-up of the electronic states", "method": {"name": "r²SCAN, with Löwdin's projections of the states", "program": "our DFT code", "known_error": "In our tests on 61 crystals, our DFT code and VASP agreed within 0.05 eV on a centre and 1 point on a share nine times in ten, but another choice of orbitals often changes a share by 10 to 60% of itself, and typically moves a centre by 0.1 eV, or by 0.3 for an early metal's d and 0.7 for a metal's p."}, "notes": ["Our DFT code projects the states on free atoms' orbitals, made orthogonal by Löwdin's method, and our own script averages over energy, so counts and shares are approximate.", "A shell's centre is the mean energy of the middle 80% of its filled states, over all its element's atoms, and its marks are the means around their 10% and 90% points. Its count includes its share of the bonds, so a formally empty shell has one too.", "Energies are from the Fermi level, and states are counted down to −17 eV. A shell may have gaps between its marks, so its centre is a mean and needn't be a level. Weight in a distant band can pull a mark far out, and the centre too.", "Densities of states are of both spins, and are converged to about 5%, except beside narrow peaks and in dips. Those at the Fermi level are averaged over about 0.1 eV, so beside a steep edge they take in its tail.", "The rest of the states lies in shells that aren't named, such as most elements' outer s, or in no orbital, as between the atoms. Most metals' empty p shells aren't projected on, so their neighbours' counts and shares take in part of that weight.", "These states are calculated without spin–orbit coupling, which would split W 5d.", "The remaining notes are on the crystal's structure and ground state.", "r²SCAN puts the magnetic metals Cr, Fe and Co too low in energy beside many of their compounds, so one that has been made can seem unstable, most of all where that element is among its competing phases."], "values": {"filled_shells": {"V 3d": {"electrons_per_atom": 3.9, "centre_eV": -1.5, "lower_mark_eV": -3.5, "upper_mark_eV": -0.3}, "W 5d": {"electrons_per_atom": 5.0, "centre_eV": -2.55, "lower_mark_eV": -4.5, "upper_mark_eV": -0.8}, "Cr 3d": {"electrons_per_atom": 5.2, "centre_eV": -1.65, "lower_mark_eV": -3.6, "upper_mark_eV": -0.5}}, "states_at_the_fermi_level_per_eV_per_atom": 0.69, "mean_states_per_eV_per_atom_in_ranges_from_the_fermi_level": {"−1.5 to 0 eV": 1.39, "−0.3 to 0 eV": 1.01, "0 to 0.3 eV": 0.52, "0 to 1.5 eV": 0.6}, "shares_at_the_fermi_level_percent": {"V 3d": 52, "W 5d": 21, "Cr 3d": 12, "the rest": 15}, "states_at_the_fermi_level_per_eV_per_atom_of_its_element": {"V 3d": 0.84, "W 5d": 0.34, "Cr 3d": 0.57}}, "structure": {"cell": {"a": 5.066, "b": 6.605, "c": 6.65, "alpha": 99.01, "beta": 102.48, "gamma": 109.9}, "sites": [["V", "2i", 0.062, 0.4619, 0.3153], ["V", "2i", 0.2169, 0.3935, 0.9688], ["V", "2i", 0.3578, 0.82, 0.1016], ["W", "2i", 0.0705, 0.9629, 0.8238], ["W", "2i", 0.2156, 0.8868, 0.4647], ["W", "2i", 0.3643, 0.331, 0.6106], ["Cr", "2i", 0.4992, 0.7482, 0.7526]], "relaxed_in": "r²SCAN", "starting_structure": "a calculated one from the Alexandria database"}, "ground_state": {"method": "r²SCAN", "program": "our DFT code", "energy_above_hull_meV_per_atom": 64, "magnetic_order": "none"}, "notes_on_the_results": {"notes": ["Within 1.5 eV of the Fermi level the density of states, per eV and atom and averaged over about 0.1 eV, is highest (1.63) at −0.85 eV. It stays above half of that from −2.58 to −0.03 eV, which reaches beyond those 1.5 eV. Within 1.5 eV of the Fermi level it is lowest (0.44) at +0.45 eV."]}, "run_times": {"this_property": ["Our DFT code, r²SCAN single point with density of states (14 atoms, 288 k-points, 1,815-point k-mesh for the density of states): 3.4 min on 16 vCPUs (Intel Xeon)."]}}